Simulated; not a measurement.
{"formula": "HfFe4Al8", "space_group": "I4/mmm", "property": "relaxed structure and formation energy", "method": {"name": "r²SCAN", "program": "dft", "known_error": "On magnetic metals in our tests, it missed measured formation enthalpies by 0.08 eV per atom and volumes by 2% on average."}, "notes": ["A learned potential took the relaxation's first steps, and DFT finished it. No distortion of lower symmetry was looked for, except any that an order of spins or orbitals brings, so the crystal may be unstable against one.", "The values with spin–orbit coupling rest on a further run, with no atom moved and the spins started along c. All the others leave it out.", "The hull is built from a list of measured and predicted phases of these elements, in the same method. Most of those were relaxed by a learned potential and then loosely by DFT, which in a few left the potential's cell as it was.", "In our tests the cohesive energies of 22 transition metals missed by 0.4 eV per atom on average, and a compound carries its elements' errors in proportion.", "The states at the Fermi level are averaged over about 0.1 eV.", "A label such as Al1 counts that element's sites, in the structure's order.", "The formation energy is relative to hcp Hf, ferromagnetic bcc Fe and fcc Al.", "Our list of phases has no other structure of this formula, so none was compared.", "r²SCAN puts the magnetic metals Cr, Fe and Co too low in energy beside many of their compounds, so one that has been made can seem unstable, most of all where that element is among its competing phases. In our tests, the formation energies of CoSb, Co₂P, Zr₂Co, HfCo₂, FeGe, FeSi and Cr₃Si lay about 0.1 to 0.2 eV per atom above measured ones, but those of Pt's alloys with Cr or Fe (CrPt₃, FePt, FePt₃ and Fe₃Pt) lay about as far below.", "r²SCAN can give a metal moments that are too large, or that the real one lacks, and can choose the wrong order."], "structure": {"cell": {"a": 8.576, "c": 4.941}, "sites": [["Hf", "2a", 0, 0, 0], ["Fe", "8f", 0.25, 0.25, 0.25], ["Al", "8i", 0.3382, 0, 0], ["Al", "8j", 0.2846, 0.5, 0]], "relaxed_in": "r²SCAN", "before_relaxation": {"source": "a calculated one from the Materials Project", "space_group": "I4/mmm", "cell": {"a": 8.569, "c": 4.99}, "sites": [["Hf", "2a", 0, 0, 0], ["Fe", "8f", 0.25, 0.25, 0.25], ["Al", "8i", 0.3373, 0, 0], ["Al", "8j", 0.283, 0.5, 0]]}}, "values": {"formation_energy_eV_per_atom": -0.354, "energy_above_hull_meV_per_atom": 0, "cohesive_energy_eV_per_atom": 4.49, "band_gap_eV": 0.0, "states_at_fermi_level_per_eV_per_atom": 0.41, "unenhanced_sommerfeld_coefficient_mJ_per_K2_per_mol_of_atoms": 0.97, "density_g_per_cm3": 5.64, "volume_Å3_per_atom": 13.98, "magnetic_order": "ferromagnetic", "kind_of_order_is_decided_in_this_method": true, "net_moment_μB_per_formula_unit": 6.21, "formation_energy_with_spin_orbit_eV_per_atom": -0.354, "band_gap_with_spin_orbit_eV": 0.0, "states_at_fermi_level_with_spin_orbit_per_eV_per_atom": 0.42, "dimensions_of_bonding": 3, "is_polar": false, "nearest_neighbours_Å": {"Fe–Fe": 2.47, "Fe–Al": 2.49, "Hf–Al": 2.9}, "neighbours": {"Hf": "12 Al (4 at 2.90 and 8 at 3.08 Å) and 8 Fe at 3.27 Å", "Fe": "2 Fe at 2.47 Å, 8 Al (4 at 2.49 and 4 at 2.59 Å) and 2 Hf at 3.27 Å [icosahedron]", "Al1": "4 Fe at 2.59 Å, 9 Al (5 at 2.69 to 2.81 and 4 at 3.16 Å) and 1 Hf at 2.90 Å", "Al2": "4 Fe at 2.49 Å, 6 Al (2 at 2.61, 2 at 2.69 and 2 at 2.81 Å) and 2 Hf at 3.08 Å [distorted icosahedron]"}, "lowest_mixture_of_other_formulas": [{"formula": "FeAl2", "space_group": "I4/mmm", "share_of_atoms": 0.577, "formation_energy_eV_per_atom": -0.251, "structure_is_by_analogy": true}, {"formula": "HfFe6Al6", "space_group": "Immm", "share_of_atoms": 0.25, "formation_energy_eV_per_atom": -0.33, "structure_is_from": "the Materials Project"}, {"formula": "HfAl2", "space_group": "P6_3/mmc", "share_of_atoms": 0.173, "formation_energy_eV_per_atom": -0.512, "structure_is_from": "the Materials Project"}], "energy_above_that_mixture_meV_per_atom": -38}, "notes_on_the_results": {"notes": ["The relaxed crystal is itself among the listed phases, one from the Materials Project, and the Materials Project or the COD lists a sample in its space group."]}, "run_times": {"relaxation_and_ground_state": ["r²SCAN single point, 4 runs (13 atoms): from 11 s (256 k-points, light settings) to 40 s (256 k-points, spin-polarised, light settings) on 4 vCPUs (AMD EPYC), summing to 95 s.", "r²SCAN single point, 17 runs (spin-polarised): from 8 s (13 atoms, 256 k-points, light settings) to 3.2 min (52 atoms, 160 k-points) on 16 vCPUs, summing to 11 min.", "r²SCAN relaxation, 5 runs (spin-polarised): from 22 s (13 atoms, 256 k-points, 4 steps) to 7.2 min (26 atoms, 108 k-points, 5 steps) on 16 vCPUs (AMD EPYC), summing to 14 min.", "r²SCAN relaxation, with its SCF unconverged (26 atoms, 108 k-points, spin-polarised): 51 s on 16 vCPUs (AMD EPYC).", "r²SCAN single point with band energies (13 atoms, 640 k-points, bands at 140 k-points, spin-polarised): 26 s on 16 vCPUs (AMD EPYC).", "r²SCAN single point with density of states (13 atoms, 6×6×6 k-mesh, 12×12×12 k-mesh for the density of states, spin-polarised): 29 s on 16 vCPUs (AMD EPYC).", "r²SCAN+SOC single point with density of states (13 atoms, 6×6×6 k-mesh, 12×12×12 k-mesh for the density of states): 2.9 min on 16 vCPUs (Intel Xeon).", "Together these used 8.1 vCPU-hours."]}}